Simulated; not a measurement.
{"subject": "A step of wet etching: the Si–Si bond of SiH₃–SiH₃, attacked in water by water, helped by F⁻, with 3 further water molecules", "context": "The cluster is a free molecule that stands for one site of silicon, with no lattice to hold it. The etchant is met in ammonium fluoride. Clusters and etchants are crossed systematically, so this needn't be a workable etch, and one step's rate isn't a film's etch rate.", "cluster_smiles": "[SiH3:1][SiH3:2]", "etchant_smiles": "[OH2:3].[F-]", "numbered_atoms": "1 is the centre, 2 leaves it, and 3 or an atom like it attacks. Protons on N, O, S and halogens are free to move, so the names are of the starting forms.", "total_charge": -1, "method": {"search": "A learned potential (OrbMol-v2), with a correction for the solvent that we fitted to DFT, searched at random for the complexes, intermediates and saddles, with protons passing directly or by way of the other molecules. It kept only paths on which the named etchant breaks the named bond, though a water may bind the centre too, and which leave the cluster's other bonds whole. So an attack by another of the molecules, on another bond or on a capping group may be faster. Most of that search ran on a quicker network that we taught to copy the potential, which then refined the lowest. All structures are closed shells, so no path by way of radicals, or of the solid's own electrons and holes, was searched.", "structures_and_vibrations": "B3LYP-D4 in PySCF, in a C-PCM continuum of water with SMD's radii (but at least 2 Å for metals), then converged the lowest candidates, followed each saddle downhill to both its ends by relaxations in short steps, and gave the vibrations, by differences of its forces. Its basis is def2-SVP on H to F, and def2-TZVP on heavier atoms without the main groups' f functions, with diffuse functions on N, chalcogens and halogens. Every structure, vibration and energy here is from DFT or beyond. ", "energies": "Final energies are single points by PySCF, in the def2-TZVPD basis with density fitting, in SMD's continuum of water at 25 °C, with SMD18's radii for Br and I and at least 2 Å for each metal. Elements past Kr have def2's scalar-relativistic core potentials, and there is no other relativity, no spin–orbit coupling and no counterpoise correction. The second continuum is C-PCM, with 1.2 times the van der Waals radii (1.32 Å for H, and at least 2.4 Å for metals) and no surface tensions. The values in a vacuum are on the same structures. There most ions with two or more negative charges don't bind their last electrons, which only the basis holds in. CCSD(T) is a composite estimate of its basis limit in a vacuum, with ωB97M-V's solvation energy added: Hartree–Fock in quadruple zeta, MP2's correlation extrapolated from triple and quadruple zeta (both by PySCF), and Psi4's DLPNO-CCSD(T) less its local MP2 in triple zeta, with its normal cut-offs, but for a tight one on pairs and looser ones on triples. The bases are jun-cc-pV(n+d)Z for H, B to F and Al to Cl, cc-pwCVnZ for the d block, and aug-cc-pwCVnZ less its highest diffuse shell for the heavier p block, with core potentials from Cu on. The d block's outer cores and the heavier p block's d shells are correlated, and other cores are frozen. On 14 small reactions of ours, the local approximation was 0.014 eV (0.6% of their mean size) from canonical CCSD(T) on average, and at most 0.04 eV (3%), and bound every complex a little too weakly.", "charges_and_bond_orders": "Charges, Wiberg's bond orders (both in intrinsic atomic orbitals) and frontier levels are ωB97M-V's in SMD. Atoms are numbered by their lines in that point's own structure, and angles are in degrees.", "free_energies": "A free energy adds to each method's energy the zero-point and thermal terms of a rigid rotor and harmonic oscillator, with Grimme's free-rotor entropy for soft modes, at 1 mol/L. Each state is the lowest arrangement that was found for it, with no symmetry number or entropy of conformers, so values are for one bond. Changes of conformer and of hydrogen bonds, the moves of protons away from an intermediate's centre or within the reactants' and products' complexes, and a metal's uptake of water are all taken to be fast.", "barriers_and_rates": "The barrier is the largest rise in free energy along the path, from the separate reactants, their complex, or any intermediate that is reached before that rise's top. B3LYP-D4, with estimated thermal terms, judges which minima off the path are so reached. But where such a minimum seemed deep enough to raise the barrier, and its way in lay within about 30 kJ/mol of that top, ωB97M-V at 25 °C settles it for all methods. Every method's barrier is along the path that is lowest by ωB97M-V, which needn't be its own lowest. Rates are Eyring's, with no tunnelling or recrossing. The continuum is that of pure water at 25 °C at every temperature, which is a rough stand-in for a hot or concentrated bath, and its own entropy is counted in the energy. Bringing molecules together costs a gas's entropy here, so a barrier from the separate reactants probably grows too fast with temperature, by roughly 15 kJ/mol in 100 K, and these rates give no reliable activation energy."}, "known_errors": "These calculations missed their check against measurements, in every method. On 31 measured rates of molecules in water, ωB97M-V's barriers are 13 kJ/mol (17%) off on average, which is over a hundredfold in rate. It orders 49 of 53 clearly different pairs of molecules' rates rightly, but its differences are about as far off as the measured ones are large. Against 19 etch rates of Si, Ge and their compounds, each taken as one site's barrier, it's 27 kJ/mol (30%) off, and orders only 16 of 21 clear pairs rightly, so it doesn't predict selectivities. Its 22 activation energies are 30 kJ/mol (51%) too low on average. No molecule tested an oxidation, fluoride's attack on Si, or any bond of Si or Ge but Si–O, and nothing tested HfO₂, ZrO₂, a low-k film or any III–V compound but AlN. For Si–Si and Si–H bonds, ωB97M-V's barriers are 4 kJ/mol (5%) off on average against five etch rates of silicon, in baths with no oxidant. Water's own path also runs in such a bath, so a barrier above water's doesn't mean that this etchant slows the step. In our own tests, three new searches in place of the one, with an earlier and less thorough way of following them up, moved 102 barriers by 4 kJ/mol (6%) on average, 13 of them by over 10, and by at most 26. Converging and vibrating the structures again in a triple-zeta basis on every atom moved 21 smaller cases' barriers by 1.2 kJ/mol (1.4%) on average, and by at most 4. The forces leave out the grid's response. Adding it, on a finer grid, moved 34 structures' free energies by 0.3 kJ/mol on average (0.4% of a typical barrier), and by at most 3.", "separate_reactants": {"about": "The zero of every level is the cluster alone at 1 mol/L, and the etchant together with its waters at 1 mol/L, each in the continuum. The etchant's waters are arranged as in a further search, for forms with fewer hydrogen bonds, whose softer vibrations lower the free energy. ", "cluster": {"centre": "Si1", "centre's_charge": 0.39, "centre's_neighbours": [{"atoms": "Si1–Si2", "group": "SiH₃, which leaves", "length_ang": 2.348, "bond_order": 1.01, "charge": 0.39}, {"atoms": "Si1–H3", "group": "H", "length_ang": 1.487, "bond_order": 0.96, "charge": -0.13, "angle_from_the_leaving_atom": 110}, {"atoms": "Si1–H4", "group": "H", "length_ang": 1.487, "bond_order": 0.96, "charge": -0.13, "angle_from_the_leaving_atom": 110}, {"atoms": "Si1–H5", "group": "H", "length_ang": 1.487, "bond_order": 0.96, "charge": -0.13, "angle_from_the_leaving_atom": 110}], "highest_filled_eV": -10.248, "lowest_empty_eV": 1.155}, "etchant_with_its_waters": {"molecules": "F⁻ + 4 H₂O", "highest_filled_eV": -11.175, "imaginary_modes_counted_as_real_per_cm": ["52i", "10i"]}}, "mechanism": "direct: no adduct of the new group was found to lie on the path", "lowest_path_found": [{"point": "the reactants' complex", "molecules": "Si₂H₆ + F⁻ + 4 H₂O", "free_energy_at_25_C_kJ_per_mol": {"ωB97M-V": 45.5, "PBE0-D3(BJ)": 47.1, "r²SCAN-D4": 43.2, "LC-ωPBE-D3(BJ)": 49.1, "CCSD(T)": 50.0, "ωB97M-V in C-PCM": 45.8}, "energy_without_thermal_terms_by_ωB97M-V_kJ_per_mol": -21.9, "centre": "Si1", "centre's_charge": 0.4, "centre's_neighbours": [{"atoms": "Si1–Si2", "group": "SiH₃, which leaves", "length_ang": 2.347, "bond_order": 1.01, "charge": 0.39}, {"atoms": "Si1–H8", "group": "H", "length_ang": 1.492, "bond_order": 0.95, "charge": -0.15, "angle_from_the_leaving_atom": 110}, {"atoms": "Si1–H9", "group": "H", "length_ang": 1.485, "bond_order": 0.96, "charge": -0.14, "angle_from_the_leaving_atom": 112}, {"atoms": "Si1–H10", "group": "H", "length_ang": 1.484, "bond_order": 0.96, "charge": -0.13, "angle_from_the_leaving_atom": 112}]}, {"point": "held point 1", "what": "No lower saddle was found for this part, in which Si1–O6 forms, Si1–Si2 breaks and H19 moves from O6 to F4. In its place this is the structure relaxed with Si1–Si2 held apart, from which DFT falls to the bonded side when it's let go.", "force_left_on_that_bond_eV_per_ang": 0.07, "free_energy_at_25_C_kJ_per_mol": {"ωB97M-V": 119.7, "PBE0-D3(BJ)": 125.9, "r²SCAN-D4": 125.2, "LC-ωPBE-D3(BJ)": 141.7, "CCSD(T)": 128.0, "ωB97M-V in C-PCM": 110.7}, "energy_without_thermal_terms_by_ωB97M-V_kJ_per_mol": 68.4, "centre": "Si1", "centre's_charge": 0.99, "centre's_neighbours": [{"atoms": "Si1–Si2", "group": "SiH₃, which leaves", "length_ang": 3.818, "bond_order": 0.06, "charge": -0.31}, {"atoms": "Si1–O6", "group": "OH", "length_ang": 1.682, "bond_order": 0.7, "charge": -0.86, "hydrogen_bonds_accepted": 1, "angle_from_the_leaving_atom": 174}, {"atoms": "Si1–H8", "group": "H", "length_ang": 1.473, "bond_order": 0.94, "charge": -0.16, "angle_from_the_leaving_atom": 70}, {"atoms": "Si1–H9", "group": "H", "length_ang": 1.481, "bond_order": 0.92, "charge": -0.17, "angle_from_the_leaving_atom": 74}, {"atoms": "Si1–H10", "group": "H", "length_ang": 1.479, "bond_order": 0.91, "charge": -0.18, "angle_from_the_leaving_atom": 73}], "other_imaginary_modes_counted_as_real_per_cm": ["31i"]}, {"point": "intermediate 1", "what": "an intermediate with the bond broken and a new group on the centre", "molecules": "SiH₄O + SiH₃⁻ + HF + 3 H₂O", "free_energy_at_25_C_kJ_per_mol": {"ωB97M-V": 103.7, "PBE0-D3(BJ)": 102.1, "r²SCAN-D4": 97.2, "LC-ωPBE-D3(BJ)": 124.9, "CCSD(T)": 114.4, "ωB97M-V in C-PCM": 91.3}, "energy_without_thermal_terms_by_ωB97M-V_kJ_per_mol": 44.9, "centre": "Si1", "centre's_charge": 1.01, "centre's_neighbours": [{"atoms": "Si1–Si2", "group": "SiH₃, which leaves", "length_ang": 4.212, "bond_order": 0, "charge": -0.24}, {"atoms": "Si1–O5", "group": "OH", "length_ang": 1.657, "bond_order": 0.75, "charge": -0.91, "hydrogen_bonds_accepted": 1, "angle_from_the_leaving_atom": 44}, {"atoms": "Si1–H8", "group": "H", "length_ang": 1.486, "bond_order": 0.91, "charge": -0.18, "angle_from_the_leaving_atom": 90}, {"atoms": "Si1–H9", "group": "H", "length_ang": 1.482, "bond_order": 0.93, "charge": -0.17, "angle_from_the_leaving_atom": 151}, {"atoms": "Si1–H10", "group": "H", "length_ang": 1.486, "bond_order": 0.9, "charge": -0.19, "angle_from_the_leaving_atom": 84}], "imaginary_modes_counted_as_real_per_cm": ["10i"]}, {"point": "saddle 1", "what": "Between the two ends of its descents, H14 moves from F4 to O3, H15 moves from O3 to O6 and H18 moves from O6 to Si2.", "unstable_mode_per_cm": "948i", "that_mode_mostly_changes": ["O6–H18", "Si2–H18"], "free_energy_at_25_C_kJ_per_mol": {"ωB97M-V": 108.9, "PBE0-D3(BJ)": 103.2, "r²SCAN-D4": 92.1, "LC-ωPBE-D3(BJ)": 125.7, "CCSD(T)": 121.6, "ωB97M-V in C-PCM": 97.8}, "energy_without_thermal_terms_by_ωB97M-V_kJ_per_mol": 55.5, "centre": "Si1", "centre's_charge": 1.01, "centre's_neighbours": [{"atoms": "Si1–Si2", "group": "SiH₃, which leaves", "length_ang": 4.087, "bond_order": 0, "charge": -0.05}, {"atoms": "Si1–O6", "group": "OH", "length_ang": 1.641, "bond_order": 0.81, "charge": -0.97, "hydrogen_bonds_accepted": 1, "angle_from_the_leaving_atom": 42}, {"atoms": "Si1–H8", "group": "H", "length_ang": 1.49, "bond_order": 0.91, "charge": -0.2, "angle_from_the_leaving_atom": 68}, {"atoms": "Si1–H9", "group": "H", "length_ang": 1.489, "bond_order": 0.9, "charge": -0.2, "angle_from_the_leaving_atom": 125}, {"atoms": "Si1–H10", "group": "H", "length_ang": 1.489, "bond_order": 0.9, "charge": -0.19, "angle_from_the_leaving_atom": 126}], "other_changing_bonds": [{"atoms": "Si2–H18", "length_ang": 1.895, "bond_order": 0.48}, {"atoms": "O3–H14", "length_ang": 1.305, "bond_order": 0.34}, {"atoms": "F4–H14", "length_ang": 1.07, "bond_order": 0.48}, {"atoms": "O6–H18", "length_ang": 1.181, "bond_order": 0.44}]}, {"point": "the products' complex", "molecules": "SiH₄O + SiH₄ + F⁻ + 3 H₂O", "free_energy_at_25_C_kJ_per_mol": {"ωB97M-V": -38.7, "PBE0-D3(BJ)": -19.8, "r²SCAN-D4": -33.8, "LC-ωPBE-D3(BJ)": -24.8, "CCSD(T)": -29.8, "ωB97M-V in C-PCM": -42.1}, "energy_without_thermal_terms_by_ωB97M-V_kJ_per_mol": -97.8, "centre": "Si1", "centre's_charge": 1.03, "centre's_neighbours": [{"atoms": "Si1–Si2", "group": "SiH₄, which leaves", "length_ang": 4.127, "bond_order": 0, "charge": 0.57}, {"atoms": "Si1–O6", "group": "OH", "length_ang": 1.646, "bond_order": 0.78, "charge": -0.93, "hydrogen_bonds_accepted": 1}, {"atoms": "Si1–H8", "group": "H", "length_ang": 1.486, "bond_order": 0.9, "charge": -0.2}, {"atoms": "Si1–H9", "group": "H", "length_ang": 1.482, "bond_order": 0.93, "charge": -0.17}, {"atoms": "Si1–H10", "group": "H", "length_ang": 1.488, "bond_order": 0.9, "charge": -0.19}]}], "barrier": {"at_25_C_kJ_per_mol": {"ωB97M-V": 119.7, "PBE0-D3(BJ)": 125.9, "r²SCAN-D4": 125.2, "LC-ωPBE-D3(BJ)": 141.7, "CCSD(T)": 128.0, "ωB97M-V in C-PCM": 110.7}, "range_over_the_methods_kJ_per_mol": 31.0, "that_range_as_percent_of_ωB97M-V's_barrier": 26, "by_ωB97M-V_it_runs": "from the separate reactants to held point 1", "its_parts_by_ωB97M-V_kJ_per_mol": {"energy_in_a_vacuum": 71.9, "the_continuum": -3.5, "zero_point_energy": 0.3, "thermal_enthalpy": -1.1, "minus_T_times_entropy": 52.1}, "the_same_rise_by_the_structures'_B3LYP-D4_kJ_per_mol": 137.2}, "rates": [{"celsius": 25, "barrier_by_ωB97M-V_kJ_per_mol": 119.7, "log10_of_the_rate_per_second_with_1_mol_per_L_of_etchant": {"ωB97M-V": -8.2, "PBE0-D3(BJ)": -9.3, "r²SCAN-D4": -9.1, "LC-ωPBE-D3(BJ)": -12.0, "CCSD(T)": -9.6, "ωB97M-V in C-PCM": -6.6}, "log10_of_the_dilute_rate_constant_from_the_separate_reactants_by_ωB97M-V_L_per_mol_s": -8.2}, {"celsius": 80, "barrier_by_ωB97M-V_kJ_per_mol": 129.4, "log10_of_the_rate_per_second_with_1_mol_per_L_of_etchant": {"ωB97M-V": -6.3, "PBE0-D3(BJ)": -7.2, "r²SCAN-D4": -7.1, "LC-ωPBE-D3(BJ)": -9.5, "CCSD(T)": -7.5, "ωB97M-V in C-PCM": -4.9}}], "another_path": {"mechanism": "associative: the centre takes a new group, and the bond breaks afterwards", "points": ["the reactants' complex", {"point": "saddle 2", "what": "Between the two ends of its descents, Si1–O3 forms, H15 moves from O3 to O7 and H20 moves from O7 to F4.", "unstable_mode_per_cm": "301i", "that_mode_mostly_changes": ["O3–H15", "O7–H20", "F4–H20", "O7–H15"], "free_energy_at_25_C_kJ_per_mol": {"ωB97M-V": 115.5, "PBE0-D3(BJ)": 105.9, "r²SCAN-D4": 101.5, "LC-ωPBE-D3(BJ)": 116.6, "CCSD(T)": 126.7, "ωB97M-V in C-PCM": 103.0}, "energy_without_thermal_terms_by_ωB97M-V_kJ_per_mol": 53.4, "note": "By ωB97M-V, with the thermal terms, it lies under a neighbouring minimum, and so is no barrier from that side.", "centre": "Si1", "centre's_charge": 0.48, "centre's_neighbours": [{"atoms": "Si1–Si2", "group": "SiH₃, which leaves", "length_ang": 2.347, "bond_order": 0.99, "charge": 0.35}, {"atoms": "Si1–O3", "group": "OH", "length_ang": 2.109, "bond_order": 0.25, "charge": -0.84, "hydrogen_bonds_accepted": 2, "angle_from_the_leaving_atom": 90}, {"atoms": "Si1–H8", "group": "H", "length_ang": 1.488, "bond_order": 0.92, "charge": -0.17, "angle_from_the_leaving_atom": 120}, {"atoms": "Si1–H9", "group": "H", "length_ang": 1.553, "bond_order": 0.81, "charge": -0.26, "angle_from_the_leaving_atom": 92}, {"atoms": "Si1–H10", "group": "H", "length_ang": 1.49, "bond_order": 0.93, "charge": -0.17, "angle_from_the_leaving_atom": 119}], "other_changing_bonds": [{"atoms": "O3–H15", "length_ang": 1.379, "bond_order": 0.3}, {"atoms": "F4–H20", "length_ang": 1.109, "bond_order": 0.44}, {"atoms": "O7–H15", "length_ang": 1.09, "bond_order": 0.56}, {"atoms": "O7–H20", "length_ang": 1.245, "bond_order": 0.39}]}, {"point": "intermediate 2", "what": "an adduct", "molecules": "Si₂H₇O⁻ + HF + 3 H₂O", "free_energy_at_25_C_kJ_per_mol": {"ωB97M-V": 115.6, "PBE0-D3(BJ)": 109.4, "r²SCAN-D4": 106.6, "LC-ωPBE-D3(BJ)": 120.7, "CCSD(T)": 124.5, "ωB97M-V in C-PCM": 99.2}, "energy_without_thermal_terms_by_ωB97M-V_kJ_per_mol": 42.4, "centre": "Si1", "centre's_charge": 0.54, "centre's_neighbours": [{"atoms": "Si1–Si2", "group": "SiH₃, which leaves", "length_ang": 2.352, "bond_order": 0.96, "charge": 0.31}, {"atoms": "Si1–O3", "group": "OH", "length_ang": 1.921, "bond_order": 0.34, "charge": -0.88, "hydrogen_bonds_accepted": 2, "angle_from_the_leaving_atom": 92}, {"atoms": "Si1–H8", "group": "H", "length_ang": 1.499, "bond_order": 0.91, "charge": -0.19, "angle_from_the_leaving_atom": 121}, {"atoms": "Si1–H9", "group": "H", "length_ang": 1.585, "bond_order": 0.76, "charge": -0.3, "angle_from_the_leaving_atom": 86}, {"atoms": "Si1–H10", "group": "H", "length_ang": 1.5, "bond_order": 0.91, "charge": -0.19, "angle_from_the_leaving_atom": 121}]}, {"point": "saddle 3", "what": "Between the two ends of its descents, Si1–Si2 breaks.", "unstable_mode_per_cm": "79i", "that_mode_mostly_changes": ["Si1–Si2"], "free_energy_at_25_C_kJ_per_mol": {"ωB97M-V": 121.7, "PBE0-D3(BJ)": 116.5, "r²SCAN-D4": 117.7, "LC-ωPBE-D3(BJ)": 134.5, "CCSD(T)": 132.4, "ωB97M-V in C-PCM": 106.6}, "energy_without_thermal_terms_by_ωB97M-V_kJ_per_mol": 58.7, "centre": "Si1", "centre's_charge": 0.77, "centre's_neighbours": [{"atoms": "Si1–Si2", "group": "SiH₃, which leaves", "length_ang": 2.751, "bond_order": 0.59, "charge": -0.03}, {"atoms": "Si1–O6", "group": "OH", "length_ang": 1.778, "bond_order": 0.49, "charge": -0.92, "hydrogen_bonds_accepted": 1, "angle_from_the_leaving_atom": 175}, {"atoms": "Si1–H8", "group": "H", "length_ang": 1.489, "bond_order": 0.89, "charge": -0.18, "angle_from_the_leaving_atom": 78}, {"atoms": "Si1–H9", "group": "H", "length_ang": 1.486, "bond_order": 0.89, "charge": -0.2, "angle_from_the_leaving_atom": 87}, {"atoms": "Si1–H10", "group": "H", "length_ang": 1.481, "bond_order": 0.9, "charge": -0.19, "angle_from_the_leaving_atom": 87}]}, "intermediate 1", "saddle 1", "the products' complex"], "barrier_at_25_C_kJ_per_mol": {"ωB97M-V": 121.7, "PBE0-D3(BJ)": 116.5, "r²SCAN-D4": 117.7, "LC-ωPBE-D3(BJ)": 134.5, "CCSD(T)": 132.4, "ωB97M-V in C-PCM": 106.6}}, "net_reaction": {"about": "That bond's reaction with the neutral reagent, between separate molecules in the continuum with no explicit water, each at 1 mol/L but for water, which is pure. Against eight measured equilibria, ωB97M-V's net reactions are 28 kJ/mol (109%) too favourable for the four in which HF replaces a borate's OH, and 6 (47%) off on average for the rest.", "smiles": "O + [SiH3][SiH3] >> O[SiH3] + [SiH4]", "free_energy_at_25_C_kJ_per_mol": {"ωB97M-V": -83.8, "PBE0-D3(BJ)": -62.8, "r²SCAN-D4": -75.6, "LC-ωPBE-D3(BJ)": -70.0, "CCSD(T)": -78.4, "ωB97M-V in C-PCM": -87.9}, "energy_without_thermal_terms_by_ωB97M-V_kJ_per_mol": -70.2}, "other_saddles_or_held_points": {"about": "These are the structures' own B3LYP-D4 energies, with no thermal terms, above the reactants' complex. None is on the paths above.", "list": [{"between": ["the reactants' complex", "an adduct"], "is_a_saddle": true, "energy_kJ_per_mol": 28.8, "changing_bonds_ang": ["Si–F 2.13"]}, {"between": ["the reactants' complex", "the products' complex"], "is_a_saddle": true, "energy_kJ_per_mol": 108.5, "changing_bonds_ang": ["Si–Si 2.89", "Si–H 2.61"]}]}, "starts_in_the_search": 8576, "doubts": ["Some of these results are doubtful; see the notes after them."], "series": ["Si–SiH₃, with H or SiH₃ on the centre, in which what changes is the number of SiH₃ groups on the centre", "Si–SiH₃, with H or OH on the centre, in which what changes is the number of OH groups on the centre", "Si–SiH₃, with H or F on the centre, in which what changes is the number of F groups on the centre", "MH₃–M′H₃, in which what changes is the elements M and M′", "Si–SiH₃, with H or NH₂ on the centre, in which what changes is the number of NH₂ groups on the centre", "SiH₃–SiH₃ with each etchant"], "structures_ang": {"the separate cluster": ["Si 0.959 0.636 -0.232", "Si -0.959 -0.636 0.233", "H 0.786 1.385 -1.506", "H 1.211 1.614 0.860", "H 2.148 -0.247 -0.360", "H -1.225 -1.594 -0.873", "H -0.777 -1.407 1.492", "H -2.143 0.249 0.387"], "the reactants' complex": ["Si 0.513 -1.750 1.766", "Si -1.499 -1.409 0.606", "O 1.886 2.023 2.012", "F 0.493 0.833 0.180", "O 1.529 -0.259 -1.916", "O -0.613 0.859 -3.371", "O -1.379 2.170 -0.993", "H 0.458 -3.048 2.499", "H 0.749 -0.693 2.782", "H 1.679 -1.821 0.850", "H -1.291 -1.351 -0.862", "H -2.428 -2.546 0.869", "H -2.191 -0.174 1.055", "H 1.864 1.432 2.778", "H 1.348 1.550 1.317", "H 1.158 0.126 -1.069", "H 1.463 -1.219 -1.803", "H 0.158 0.398 -2.972", "H -0.988 1.353 -2.609", "H -2.225 1.867 -0.632", "H -0.683 1.659 -0.486"], "held point 1": ["Si 0.701 0.193 0.445", "Si 1.426 -2.253 -2.394", "O 0.603 0.869 4.161", "F -1.597 2.775 1.027", "O -1.666 -0.822 -2.270", "O 0.338 1.382 1.577", "O -2.475 1.770 -1.560", "H 0.578 0.884 -0.849", "H 2.079 -0.300 0.673", "H -0.266 -0.917 0.583", "H 1.457 -3.214 -3.585", "H 2.742 -1.543 -2.716", "H 2.006 -3.233 -1.373", "H 1.523 0.668 4.394", "H 0.103 0.081 4.432", "H -0.732 -1.186 -2.240", "H -2.185 -1.467 -1.763", "H 0.438 1.177 2.554", "H -0.803 2.233 1.301", "H -2.156 2.034 -0.679", "H -2.115 0.869 -1.721"], "intermediate 1": ["Si 2.662 1.307 0.443", "Si -0.827 1.962 -1.824", "O -2.370 -0.814 0.164", "F 0.676 -2.427 1.745", "O 1.053 1.536 0.769", "O -0.951 -3.138 -0.367", "O -0.447 -0.342 2.004", "H 3.269 2.526 -0.153", "H 3.324 1.006 1.734", "H 2.872 0.174 -0.494", "H -1.560 3.256 -2.156", "H -2.055 1.047 -1.883", "H -0.314 1.654 -3.225", "H 0.121 0.371 1.607", "H -1.929 -1.640 -0.149", "H -2.232 -0.164 -0.551", "H 0.454 1.719 -0.057", "H -0.448 -3.129 -1.196", "H 0.201 -1.490 1.881", "H -1.215 -0.432 1.373", "H -0.282 -2.983 0.335"], "saddle 1": ["Si -0.965 -0.768 -2.704", "Si 0.221 -2.323 0.885", "O 1.137 1.623 -0.773", "F 2.422 1.207 1.180", "O -1.096 2.413 0.561", "O 0.350 -0.701 -1.725", "O 0.097 1.066 2.662", "H -2.008 -1.652 -2.113", "H -1.560 0.584 -2.894", "H -0.620 -1.302 -4.050", "H -0.474 -1.632 2.049", "H 1.521 -2.704 1.562", "H -0.501 -3.655 0.925", "H 1.869 1.384 0.281", "H 0.872 0.739 -1.176", "H -1.880 1.933 0.256", "H -0.793 1.927 1.368", "H 0.303 -1.347 -0.737", "H 0.290 1.983 -0.396", "H 0.988 1.088 2.251", "H -0.175 0.134 2.588"], "the products' complex": ["Si 0.245 2.155 1.390", "Si -2.388 -0.554 -0.270", "O 1.137 -1.712 2.240", "F 2.236 -0.602 0.140", "O 0.011 0.807 -2.513", "O 0.962 1.548 0.038", "O 1.242 -1.682 -2.007", "H -0.634 1.157 2.053", "H -0.572 3.318 0.965", "H 1.255 2.607 2.384", "H -3.410 -1.016 0.704", "H -2.392 0.927 -0.306", "H -2.725 -1.090 -1.612", "H 0.186 -1.632 2.079", "H 1.557 -1.301 1.438", "H 0.245 1.194 -1.643", "H 0.380 -0.102 -2.449", "H 1.503 0.686 0.103", "H -1.059 -1.052 0.150", "H 1.635 -1.321 -1.164", "H 0.587 -2.335 -1.719"], "saddle 2": ["Si -1.320 -1.081 -0.533", "Si -0.378 -2.970 0.493", "O -0.484 0.162 0.951", "F 2.673 1.181 -1.096", "O 0.787 3.091 -1.692", "O -1.128 2.654 0.299", "O 1.983 0.217 0.938", "H -0.478 -0.222 -1.409", "H -1.922 -1.934 -1.683", "H -2.625 -0.565 -0.031", "H 0.682 -3.544 -0.387", "H 0.243 -2.766 1.834", "H -1.409 -4.038 0.651", "H -0.807 -0.055 1.839", "H 0.895 0.165 0.968", "H 0.095 2.949 -1.006", "H 1.466 2.411 -1.499", "H -0.922 1.710 0.572", "H -2.023 2.618 -0.072", "H 2.355 0.707 -0.145", "H 2.317 -0.690 1.008"], "intermediate 2": ["Si -1.446 1.133 -1.384", "Si -0.186 2.037 0.384", "O -0.913 -0.653 -0.918", "F 3.047 0.636 -1.321", "O -1.196 -1.365 1.636", "O 1.476 -1.852 1.953", "O 1.638 -1.224 -0.729", "H -0.838 0.948 -2.742", "H -1.863 2.626 -1.715", "H -2.877 0.728 -1.194", "H 0.749 3.067 -0.163", "H 0.634 1.147 1.256", "H -1.107 2.781 1.297", "H -1.758 -2.153 1.678", "H 0.660 -0.993 -0.855", "H -1.158 -1.116 0.665", "H -1.340 -1.310 -1.491", "H 0.497 -1.696 1.939", "H 1.832 -1.154 2.523", "H 1.709 -1.443 0.233", "H 2.438 -0.146 -1.054"], "saddle 3": ["Si 0.837 -0.875 0.880", "Si 2.613 -1.591 -1.096", "O -1.808 1.601 -1.153", "F -4.391 0.509 1.990", "O 0.835 1.382 -1.893", "O -0.325 -0.573 2.191", "O -2.147 1.261 1.527", "H 1.563 -2.010 1.514", "H 1.509 0.449 0.905", "H -0.242 -1.142 -0.099", "H 2.914 -1.038 -2.483", "H 4.022 -1.652 -0.535", "H 2.398 -3.052 -1.449", "H -2.288 0.896 -1.614", "H -0.866 1.490 -1.431", "H 0.951 1.368 -2.856", "H -1.472 0.575 1.804", "H 0.078 -0.360 3.048", "H 1.269 0.560 -1.585", "H -3.436 0.816 1.785", "H -2.014 1.386 0.551"]}, "notes_on_the_results": {"doubts": ["The highest point of the climb is held point 1, and no saddle, so the barrier is only a rough one."]}, "run_times": ["search by a learned potential (OrbMol-v2) plus a model of solvation, 2 runs (13 to 21 atoms): 417 to 1,256 s each on 16 vCPUs (AMD EPYC).", "convergence of saddles, with the descents to their ends, by B3LYP-D4 in C-PCM water, in PySCF, 8 runs (21 atoms): 76 to 635 s each on 8 vCPUs (AMD EPYC, Intel Xeon).", "relaxation of the lowest candidates by B3LYP-D4 in C-PCM water, in PySCF, 5 runs (21 atoms): 32 to 279 s each on 8 vCPUs (AMD EPYC, Intel Xeon).", "vibrations by B3LYP-D4 in C-PCM water, in PySCF, 8 runs (21 atoms): 250 to 393 s each on 16 vCPUs (AMD EPYC, Intel Xeon).", "search by a learned potential (OrbMol-v2) plus a model of solvation, 4 runs (3 to 8 atoms): 10 to 21 s each on 4 vCPUs (AMD EPYC).", "relaxation of the lowest candidates by B3LYP-D4 in C-PCM water, in PySCF, 5 runs (3 to 13 atoms): 15 to 125 s each on 4 vCPUs (AMD EPYC).", "vibrations by B3LYP-D4 in C-PCM water, in PySCF, 5 runs (3 to 13 atoms): 7 to 176 s each on 4 vCPUs (AMD EPYC).", "def2-TZVPD single points in PySCF, in four functionals in SMD water, and in ωB97M-V also in C-PCM and a vacuum, 13 runs (3 to 21 atoms): 18 to 462 s each on 4 vCPUs (AMD EPYC, Intel Xeon)."]}